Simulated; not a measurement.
{"film": "amorphous In–Zn oxide (In:Zn = 2:1)", "defect": "none", "method": "Plane-wave PAW DFT in VASP 6.6.1, with the potentials In_d, Ga_d_GW, Zn, O and H, at 450 eV, in a periodic amorphous cell of about 72 metal atoms, made self-consistent at the one k-point (¼, ¼, ¼). Each run begins with a rough one in PBEsol, which in a charged cell gives a BRMIX warning, as it starts from neutral atoms. Every run is a single point at a structure that r²SCAN relaxed in our DFT code, in a cell that a learned potential had quenched. r²SCAN and LAK are meta-GGAs, and HSE06 is a screened hybrid. A shift is a core electron's binding energy, as XPS sees it, less its element's mean in the perfect cell. An initial-state shift has no hole, and is that of the depth of r²SCAN's 1s level, for the metals too. A shift with the hole comes from the cost in total energy of taking an electron from one atom's O 1s, In 3d, Ga 2p or Zn 2p shell and out of the cell, while the valence electrons relax, without spin, and the atoms and the other core electrons are held. That cost less the 1s level's depth is set against its mean over eight O, or two atoms of that metal, drawn at random from the perfect cell, and the difference is added to the initial-state shift. So a cell's drawn atoms of one element have the same mean shift in every method, and the methods' agreement on the metals is partly by construction. The crystals were relaxed in r²SCAN in VASP, and then run likewise. In, Ga and Zn count as bonded to O within 2.65, 2.35 and 2.5 Å, and to H within 2.45, 2.2 and 2.25, and H to O within 1.3.", "film's_making": "The film is modelled by 8 cubic, periodic and stoichiometric cells of 168 atoms, with no surface and no hydrogen of their own. A learned potential cooled each from a melt, at 30 K/ps from 1,900 to 700 K, at no pressure. Most compositions were cooled more slowly, but those like this one then tend to crystallise. r²SCAN relaxed the cells to zero pressure, though a cube keeps a shear stress of about 1 GPa, and aged them: it put a vacancy (neutral, and +2) or a proton at each O, or a hydride beside each metal atom, relaxed, undid that and relaxed again, and kept any form that was over 0.04 eV lower with no O–O or metal–metal bond. A wider search can still find lower ones. A sputtered or ALD film isn't made so, and its structure may differ.", "known_errors": "An initial-state shift can have the wrong sign beside a defect: in our first 450 or so defects, r²SCAN's hole added 0.4 to 1.0 eV at a hydroxyl, and took 0.3 to 1.0 eV from a metal with trapped electrons, 0.2 ± 0.1 from a hydride's metal and 0.1 ± 0.2 from an O beside a vacancy. Beside a charged defect that was alone, with no free carriers, the shifts would be roughly 0.2 eV higher for each positive charge and lower for each negative one, which can be 100% of them, and that isn't added. The few drawn atoms leave the zero of the shifts with a hole unsure by about 0.04 eV, or 8% of a shift of 0.5 eV. In five defects' cells, a cutoff of 600 eV or four k-points moved r²SCAN's shifts by at most 0.01 eV, or 2% of their mean size. Between gases, such shifts were within about 5% of those of PySCF with all electrons, though each metal had only two or three gases. No larger cell was tried, and no second code has repeated a film.", "lab_check": "Against hydroxyls' measured O 1s shifts in eight crystalline hydroxides and oxyhydroxides, r²SCAN's were 14% (0.16 eV) off on average, mostly too small, which passes our bar of 25%. LAK's and HSE06's were 12% off. In amorphous InGaZnO₄, ZnGa₂O₄ and ZnAl₂O₄, seven separations of O 1s from a metal's line, less the same in that metal's own oxide, were 92% (0.23 eV) off in r²SCAN, which misses that bar, though the sources themselves scatter by 0.1 to 0.3 eV. The shifts of metal–metal bonds in GaSe and InSe had the right sign and were 33% too small, but are too few for a test. No shift at a vacancy or a hydride was checked.", "series": "XPS shifts: perfect cells of amorphous In–Zn oxide (In:Zn = 2:1)", "cell": {"name": "cell 1", "atoms": "In48 Zn24 O96", "side_Å": 13.05, "film's_density_g/cm³": 6.48}, "atoms": [{"line": "In 3d of atom 26", "neighbours": "O at 2.10, 2.13, 2.15, 2.17, 2.27 and 2.62 Å; nearest metal Zn at 2.76 Å", "initial-state_shift_in_r²SCAN_eV": -0.03, "shift_with_the_hole_eV": {"r²SCAN": -0.06, "LAK": -0.06, "HSE06": -0.06}}, {"line": "In 3d of atom 40", "neighbours": "O at 2.12, 2.17, 2.17, 2.20, 2.21 and 2.24 Å; nearest metal Zn at 3.02 Å", "initial-state_shift_in_r²SCAN_eV": -0.29, "shift_with_the_hole_eV": {"r²SCAN": -0.26, "LAK": -0.26, "HSE06": -0.26}}, {"line": "Zn 2p of atom 68", "neighbours": "O at 1.92, 2.05, 2.08, 2.10 and 2.11 Å; nearest metal Zn at 2.97 Å", "initial-state_shift_in_r²SCAN_eV": -0.62, "shift_with_the_hole_eV": {"r²SCAN": -0.55, "LAK": -0.55, "HSE06": -0.56}}, {"line": "Zn 2p of atom 70", "neighbours": "O at 1.91, 1.94, 1.99 and 2.12 Å; nearest metal Zn at 3.03 Å", "initial-state_shift_in_r²SCAN_eV": -0.02, "shift_with_the_hole_eV": {"r²SCAN": -0.09, "LAK": -0.09, "HSE06": -0.08}}, {"line": "O 1s of atom 92", "neighbours_(and_how_many_O_each_metal_has)": "In at 2.14 Å (5 O), In at 2.19 Å (5 O), In at 2.24 Å (6 O), In at 2.28 Å (6 O)", "initial-state_shift_in_r²SCAN_eV": 0.1, "shift_with_the_hole_eV": {"r²SCAN": 0.07, "LAK": 0.1, "HSE06": 0.09}}, {"line": "O 1s of atom 101", "neighbours_(and_how_many_O_each_metal_has)": "Zn at 1.94 Å (4 O), Zn at 2.05 Å (4 O), In at 2.16 Å (6 O), In at 2.33 Å (6 O)", "initial-state_shift_in_r²SCAN_eV": 0.21, "shift_with_the_hole_eV": {"r²SCAN": 0.16, "LAK": 0.17, "HSE06": 0.16}}, {"line": "O 1s of atom 136", "neighbours_(and_how_many_O_each_metal_has)": "Zn at 2.04 Å (5 O), In at 2.08 Å (5 O), In at 2.14 Å (6 O), Zn at 2.22 Å (5 O)", "initial-state_shift_in_r²SCAN_eV": -0.43, "shift_with_the_hole_eV": {"r²SCAN": -0.48, "LAK": -0.51, "HSE06": -0.5}}, {"line": "O 1s of atom 145", "neighbours_(and_how_many_O_each_metal_has)": "Zn at 2.02 Å (4 O), In at 2.06 Å (5 O), In at 2.16 Å (4 O), In at 2.24 Å (6 O)", "initial-state_shift_in_r²SCAN_eV": -0.11, "shift_with_the_hole_eV": {"r²SCAN": 0.01, "LAK": 0.01, "HSE06": 0.02}}, {"line": "O 1s of atom 148", "neighbours_(and_how_many_O_each_metal_has)": "Zn at 2.05 Å (4 O), In at 2.06 Å (4 O), In at 2.16 Å (6 O), In at 2.24 Å (5 O)", "initial-state_shift_in_r²SCAN_eV": 0.24, "shift_with_the_hole_eV": {"r²SCAN": 0.31, "LAK": 0.31, "HSE06": 0.34}}, {"line": "O 1s of atom 152", "neighbours_(and_how_many_O_each_metal_has)": "Zn at 1.99 Å (4 O), In at 2.10 Å (5 O), In at 2.15 Å (5 O)", "initial-state_shift_in_r²SCAN_eV": 0.07, "shift_with_the_hole_eV": {"r²SCAN": -0.04, "LAK": -0.02, "HSE06": -0.03}}, {"line": "O 1s of atom 157", "neighbours_(and_how_many_O_each_metal_has)": "Zn at 2.00 Å (4 O), Zn at 2.02 Å (5 O), In at 2.11 Å (6 O), In at 2.19 Å (6 O)", "initial-state_shift_in_r²SCAN_eV": -0.17, "shift_with_the_hole_eV": {"r²SCAN": -0.12, "LAK": -0.14, "HSE06": -0.13}}, {"line": "O 1s of atom 165", "neighbours_(and_how_many_O_each_metal_has)": "Zn at 1.93 Å (4 O), Zn at 2.03 Å (4 O), Zn at 2.05 Å (4 O), In at 2.22 Å (6 O)", "initial-state_shift_in_r²SCAN_eV": 0.02, "shift_with_the_hole_eV": {"r²SCAN": 0.03, "LAK": 0.03, "HSE06": 0.0}}], "initial-state_shifts_of_all_its_atoms_in_r²SCAN_eV": {"In": {"atoms": 48, "standard_deviation": 0.26, "least": -0.51, "most": 0.6, "mean_by_neighbours,_where_three_or_more_have_them": {"the 3 with 4 O": 0.42, "the 19 with 5 O": 0.0, "the 26 with 6 O": -0.05}}, "Zn": {"atoms": 24, "standard_deviation": 0.28, "least": -0.62, "most": 0.55, "mean_by_neighbours,_where_three_or_more_have_them": {"the 18 with 4 O": 0.12, "the 6 with 5 O": -0.36}}, "O": {"atoms": 96, "standard_deviation": 0.29, "least": -0.59, "most": 0.78, "mean_by_neighbours,_where_three_or_more_have_them": {"the 9 with In2Zn": -0.16, "the 19 with In2Zn2": -0.04, "the 13 with In3": -0.23, "the 25 with In3Zn": 0.07, "the 17 with In4": 0.17, "the 5 with InZn3": 0.01}}}, "mean_binding_energy_of_O_1s_less_a_metal_line's,_less_the_same_in_its_crystalline_oxide_eV": {"In 3d, against In₂O₃": {"r²SCAN": -0.14, "LAK": -0.17, "HSE06": -0.13}, "Zn 2p, against ZnO": {"r²SCAN": -0.6, "LAK": -0.58, "HSE06": -0.54}}, "mean_seconds_for_one_hole_on_16_vCPUs,_with_the_last_two_starting_from_r²SCAN's_orbitals": {"the start in PBEsol": 252, "r²SCAN": 515, "LAK": 554, "HSE06": 2606}, "run_times": ["r²SCAN ground state, with core levels and field gradients, in VASP (168 atoms): 677 s on 16 vCPUs (AMD EPYC).", "single points with a core hole in r²SCAN, then LAK, then HSE06, in VASP, 12 runs (168 atoms): 2,740 to 4,679 s each on 16 vCPUs (AMD EPYC, Intel Xeon).", "LAK ground state, with core levels and field gradients, in VASP (168 atoms): 855 s on 16 vCPUs (Intel Xeon).", "HSE06 ground state, with core levels and field gradients, in VASP (168 atoms): 2,356 s on 16 vCPUs (Intel Xeon)."]}